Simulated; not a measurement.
{"material": "amorphous C₆₆H₃₄ at 1.743 g/cm³", "nominal_atomic_percent": {"C": 66.0, "H": 34.0}, "how_its_cells_were_made": "Learned potentials (NEPs) cooled 6 melts of about 130 atoms (starting temperature 4000 K) at 35 to 140 K/ps, at the stated density. Of several coolings of each, the amorphous one of lowest energy was annealed by the learned potential PET-MAD. The amorphous ones were 6 from NEP89. VASP, in r²SCAN+rVV10 without spin, then relaxed each glass's atoms at 0 K. Springs hindered gas molecules from forming while it was hot. The density is an input. So fast a quench leaves far more dangling bonds than a real film has, and the composition may really crystallise or unmix.", "remarks": ["Some of these results are doubtful; see the notes after them."], "cells": 6, "density": {"method": "It's an input.", "g_per_cm3": 1.74}, "pressure": {"method": "The static pressure at that density, in r²SCAN+rVV10 by our DFT code.", "known_error": "It was within 1.5 GPa of VASP's in 19 films. It depends on the quench, and isn't a prediction of a deposited film's stress.", "gpa": 2.3}, "thermal_conductivity": {"method": "Calculated by the harmonic theory of Allen and Feldman, in r²SCAN+rVV10 without spin, by our plane-wave PAW DFT code. That relaxed each cell's atoms again at its volume, to 0.003 eV/Å, and found its force constants by perturbation theory, at 500 eV and the k-point (¼, ¼, ¼). They were interpolated to 4×4×4 wavevectors. The long-ranged forces of the Born charges are left out in every cell, where the filled and empty levels at that k-point, which may be a defect's, lie within 0.5 eV, and the levels there are smeared by 0.05 eV. A mode's diffusivity sums its couplings to the others by the heat flux, and we gave that sum's delta function a Gaussian's standard deviation of 2.5 to 2.6 meV, which is four spacings of the lower half of the modes. The modes have Bose–Einstein statistics, and the structure is frozen at every temperature. Anharmonicity, the long free paths of sound waves, any electrons' heat and a film's interfaces are left out.", "known_error": "It failed its check, and can read far too low. For 17 films of silicon nitride, silicon and carbon at room temperature, it gave a median 0.7 of the measured value, and 0.4 to 1.0 for eight in ten. It told them apart no better than one constant does. Hydrogenated silicon came out at a third of the measured value, and a bulk diamond-like carbon at under a tenth. Three carbon films read 0.8 to 1.5 at room temperature, and 0.4 to 0.9 at 100 K.", "numerical_tests": "In tests on ten networks' cells, more k-points moved the value at 300 K by 1% or less, and the Born charges' forces by up to 3%. Twice the atoms raised silicon's by 11%. VASP's force constants, with our own sum, agreed within about 1% in one cell.", "cautions": ["Some of these results are doubtful; see the notes after them."], "at_300_k_w_per_m_k": 0.97, "its_standard_error_over_the_cells": 0.03, "by_cell_at_300_k_w_per_m_k": {"1": 1.04, "2": 1.05, "3": 0.938, "4": 0.892, "5": 1.0, "6": 0.897}, "thermal_diffusivity_at_300_k_mm2_per_s": 0.58, "by_temperature_w_per_m_k": {"100 K": 0.344, "150 K": 0.535, "200 K": 0.703, "250 K": 0.848, "300 K": 0.97, "400 K": 1.15, "500 K": 1.28, "600 K": 1.37}, "notes_on_the_results": {"cautions": ["In cells 1 and 6, halving or doubling the Gaussian changes the value at 100 K by 10 to 11%."]}}, "minimum_thermal_conductivity": {"method": "Cahill and Pohl's formula, for comparison, with the speeds of sound from Voigt's averages of VASP's r²SCAN+rVV10 elastic constants. For those a learned potential proposed how the ions follow a strain.", "known_error": "For 17 films, the value at 300 K was a median 0.75 of the measured one, and 0.55 to 1.5 for eight in ten. It told them apart no better than one constant does.", "longitudinal_and_transverse_speeds_km_per_s": [8.84, 4.91], "at_300_k_w_per_m_k": 1.7, "at_high_temperature_w_per_m_k": 2.6}, "thermodynamics": {"method": "Our harmonic sums over the same r²SCAN+rVV10 modes of our DFT code, at constant volume.", "known_error": "They weren't checked against measurements. They leave out anharmonicity, expansion, the glass transition and the configurational entropy.", "heat_capacity_j_per_g_k": {"100 K": 0.232, "150 K": 0.405, "200 K": 0.587, "250 K": 0.774, "300 K": 0.96, "400 K": 1.31, "500 K": 1.59, "600 K": 1.82}, "vibrational_entropy_at_300_k_j_per_k_and_mole_of_atoms": 5.88, "zero_point_energy_mev_per_atom": 213.0}, "vibrations": {"method": "Our sums over the same harmonic r²SCAN+rVV10 modes and Allen–Feldman diffusivities of our DFT code, with the cells pooled. A participation ratio is 1 where all atoms share a mode's energy equally.", "known_error": "They weren't checked against measurements. In four cells of various glasses, VASP's wavenumbers agreed within about 5 cm⁻¹ (root mean square). So small a cell describes the lowest band poorly, and overstates a localised mode's participation ratio.", "columns": ["per cent of the modes", "their mean diffusivity in mm²/s", "per cent of the conductivity at 300 K", "their mean participation ratio at Γ"], "by_wavenumber_per_cm": {"0 to 200": [5.9, 0.945, 29.5, 0.3], "200 to 400": [10.0, 0.682, 31.1, 0.35], "400 to 600": [10.4, 0.567, 20.2, 0.39], "600 to 800": [11.5, 0.452, 12.0, 0.34], "800 to 1000": [12.2, 0.262, 4.6, 0.24], "1000 to 1200": [10.4, 0.187, 1.6, 0.21], "1200 to 1400": [14.6, 0.128, 0.8, 0.19], "1400 to 1600": [10.6, 0.072, 0.2, 0.12], "1600 to 1800": [2.9, 0.035, 0.0, 0.06], "2800 to 3000": [1.2, 0.002, 0.0, 0.01], "3000 to 3200": [7.9, 0.003, 0.0, 0.01], "3200 to 3400": [2.2, 0.001, 0.0, 0.01]}}, "notes_on_the_results": {"remarks": ["The cells together hold free molecules, which a real film might lose: 1 C3H8."]}, "run_times": ["r²SCAN+rVV10 relaxation, perturbation theory and Allen–Feldman sums in our DFT code, 6 runs (129 to 130 atoms): 560 to 679 s each on 16 vCPUs (AMD EPYC)."]}